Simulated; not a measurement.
{"formula": "AgPbCuO4", "space_group": "Imma", "property": "effective masses", "method": {"name": "r²SCAN without spin–orbit coupling or phonons, as the bare bands' conductivity masses, averaged over each edge's carriers at 300 K", "program": "The DFT code and BoltzTraP2 26.3.1", "known_error": "We have no test on the edges of a gap that may lie between d levels, whose masses depend strongly on the functional."}, "notes": ["A carrier's mass is the harmonic mean over directions.", "The distance to the next band is the least at one k-point, among the states within 0.1 eV of the edge.", "Coordinates of k are in the reciprocal axes of the conventional cell.", "The remaining notes are on the crystal's structure and ground state.", "r²SCAN binds monovalent Cu in oxides too weakly against divalent Cu and the metal, by about 0.1 eV for each Cu atom in our test against measurement. So it makes Cu₂O unstable against CuO and Cu, though the real one is stable."], "caution": "Some of these results are doubtful; see the notes after them.", "structure": {"cell": {"a": 5.647, "b": 6.545, "c": 10.159}, "sites": [["Ag", "4e", 0, 0.25, 0.6857], ["Pb", "4a", 0, 0, 0], ["Cu", "4c", 0.25, 0.25, 0.25], ["O", "8h", 0, 0.0644, 0.2284], ["O", "8i", 0.2452, 0.25, 0.9887]], "relaxed_in": "r²SCAN", "starting_structure": "a calculated one from the Alexandria database"}, "values": {"electron_mass_mₑ": 1.8, "electron_masses_by_direction_mₑ": {"along a": 1.1, "along b": 1.9, "along c": 5.1}, "electron_density_of_states_mass_mₑ": 4.4, "effective_density_of_conduction_states_at_300_K_per_cm3": 2.3e+20, "conduction_bottom_at": "near k = (0.5, 0.47, 0.5)", "distance_to_the_next_conduction_band_eV": 0.0, "hole_mass_mₑ": 1.6, "hole_masses_by_direction_mₑ": {"along a": 0.86, "along c": 1.8, "along b": 7.6}, "hole_density_of_states_mass_mₑ": 3.3, "effective_density_of_valence_states_at_300_K_per_cm3": 1.5e+20, "valence_top_at": "near k = (0, 0.02, 0.56)", "distance_to_the_next_valence_band_eV": 0.27}, "ground_state": {"method": "r²SCAN", "program": "dft", "energy_above_hull_meV_per_atom": 91, "magnetic_order": "none"}, "notes_on_the_results": {"notes": ["The gap of these bands, 0.16 eV, is well under HSE06's with spin–orbit coupling, 0.84, but HSE06 can overstate the gaps of such compounds, so either may be the nearer.", "The remaining notes are on the crystal's structure and ground state.", "In r²SCAN, a gap as narrow as this crystal's is often half the real one, or less."]}, "run_times": {"this_property": ["r²SCAN single point with band energies, 3 runs (14 atoms, 128 k-points): from 6 s (bands at 1 k-point) to 11 s (bands at 54 k-points) on 4 vCPUs (AMD EPYC), summing to 27 s.", "r²SCAN single point with band energies, 4 runs (14 atoms, 128 k-points): from 10 s (bands at 287 k-points) to 47 s (bands at 265 k-points) on 16 vCPUs, summing to 93 s.", "BoltzTraP2, band interpolation and Boltzmann transport (14 atoms, 6 bands, 597 irreducible k-points): 23 s on 4 vCPUs (Intel Xeon).", "Together these used 28 vCPU-minutes."]}}